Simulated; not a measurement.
{"formula": "Sr3Mn2Cu2Sb4", "space_group": "P-3m1", "property": "refractive index and optical absorption", "method": {"name": "r²SCAN+rVV10 by independent particles, moved to HSE06's gap, without excitons, local fields, phonons or spin–orbit coupling", "program": "dft", "known_error": "In our test on PbTe, whose gap spin–orbit coupling nearly closes, this method falsely made it a solar cell of 28% efficiency."}, "notes": ["In a magnet one shift for all transitions is crude, and those within an ion's own shell, which colour many such crystals, are missing. If p, d or f levels of Sb form a band edge, spin–orbit coupling mixes them, which can brighten a weak or forbidden transition, though not one that parity forbids.", "Spin–orbit coupling, which is left out, may change the gap and this spectrum.", "HSE06 can hold up moments and open a false gap in a compound that is really a metal, as many with one d electron or a mixed valence are.", "The onsets share the error of HSE06's gap. In our tests on 44 magnetic insulators of 3d metals, HSE06 missed the measured gap, mostly an edge of absorption, by 0.7 eV on average, and was usually too wide.", "The remaining notes are on the crystal's structure and ground state.", "r²SCAN+rVV10 can choose the wrong magnetic order, or give one to a crystal that really has none."], "caution": "Some of these results are doubtful; see the notes after them.", "structure": {"cell": {"a": 4.517, "c": 16.543}, "sites": [["Sr", "1a", 0, 0, 0], ["Sr", "2c", 0, 0, 0.2651], ["Mn", "2d", "1/3", "2/3", 0.4464], ["Cu", "2d", "1/3", "2/3", 0.8662], ["Sb", "2d", "1/3", "2/3", 0.1325], ["Sb", "2d", "1/3", "2/3", 0.61]], "relaxed_in": "r²SCAN+rVV10", "starting_structure": "a calculated one from the Alexandria database"}, "values": {"refractive_index_at_long_wavelengths": 3.27, "electronic_permittivity": 10.7, "refractive_index_at_589_nm": 4.3, "refractive_index_at_589_nm_by_polarisation": {"across c": 4.35, "along c": 4.21}, "birefringence_at_long_wavelengths": 0.199, "birefringence_at_589_nm": 0.142, "abbe_number": null, "onset_of_direct_absorption_at_1_per_μm_eV": 1.58, "onset_above_band_gap_eV": 1.1, "onset_of_direct_absorption_at_10_per_μm_eV": 2.17, "direct_absorption_at_589_nm_per_μm": 8.4, "efficiency_of_an_ideal_solar_cell_0.5_μm_thick_by_direct_absorption_percent": 5.1}, "ground_state": {"method": "r²SCAN+rVV10", "program": "dft", "energy_above_hull_meV_per_atom": 1, "magnetic_order": "antiferromagnetic"}, "notes_on_the_results": {"notes": ["Spin–orbit coupling takes much of r²SCAN+rVV10's gap, so this spectrum, which lacks it, may be far from the real one.", "Every transition is moved up by 0.45 eV, which makes the least direct gap 1.42 eV, as in HSE06. The band gap in HSE06 is 0.48 eV, and without phonons nothing is absorbed between the two.", "The transition across r²SCAN+rVV10's least direct gap is weak: its Kane energy 2|p|²/m is 0.40 eV, as a mean over polarisations (0.60 across c and 0.00 along c). That is summed over the 2 transitions within about 0.03 eV of the lowest. The first transition at that point whose mean Kane energy is 1 eV or more lies 0.29 eV higher.", "The polarisations' onsets lie close together: their spread, from where one reaches 1 per μm to where all do, is 0.05 eV.", "Up to 8 eV, the mean ε₂, smoothed by 0.1 eV, has peaks of 17 at 2.7 eV and 7.8 at 6.3 eV.", "Light of 589 nm lies above the direct gap, so the index there is the real part of a complex one, which we haven't tested and which can change fast with the wavelength. The mean index rises by 0.2278 from 656 to 486 nm, for an Abbe number of 14.5, which doesn't count, since the crystal absorbs at or near those wavelengths.", "Sunlight (AM1.5G) offers 66.8 mA/cm² above the band gap of 0.48 eV, of which a film 500 nm thick on a mirror, with no reflection at its front, absorbs 27.0 by direct transitions. With only the radiative loss of a perfect absorber with that gap, a film's efficiency would be 5.1%. With so indirect a gap a real film also absorbs with a phonon's help, as silicon does, and could be far more efficient.", "The remaining notes are on the crystal's structure and ground state.", "Calculated moments can open a gap as narrow as this crystal's in one that is really a metal, as r²SCAN's do in TaSe₂, though a real gap may also be wider."]}, "run_times": {"this_property": ["HSE06 single point with band energies (22 atoms, 25 k-points, bands at 5 k-points, spin-polarised): 1.7 min on 32 vCPUs (Intel Xeon).", "HSE06 single point (22 atoms, 25 k-points, spin-polarised): 52 s on 16 vCPUs (Intel Xeon).", "r²SCAN+rVV10 single point with independent-particle optics (22 atoms, 225 k-points, 313 bands, k·p interpolation between the k-points, spin-polarised): 3.3 min on 16 vCPUs (Intel Xeon).", "r²SCAN+rVV10 single point with independent-particle optics (22 atoms, 225 k-points, 1 k-point for the optics, 84 empty bands, spin-polarised): 1.7 min on 16 vCPUs (Intel Xeon).", "Together these used 2.5 vCPU-hours."]}}